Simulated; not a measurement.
{"formula": "NiPd5Al6", "space_group": "Immm", "property": "electric field gradients and quadrupole couplings", "method": {"name": "r²SCAN", "program": "dft", "known_error": "In our tests on 74 crystals, 83 quadrupole couplings of various elements lay typically 10% from the measured ones, and within 25% four times in five, though small ones can be far off."}, "caution": "Some of these results are doubtful; see the notes after them.", "structure": {"cell": {"a": 4.278, "b": 6.04, "c": 12.839}, "sites": [["Ni", "2a", 0, 0, 0], ["Pd", "2d", 0.5, 0, 0.5], ["Pd", "4i", 0, 0, 0.3331], ["Pd", "4j", 0.5, 0, 0.1697], ["Al", "4h", 0, 0.2616, 0.5], ["Al", "8l", 0, 0.2437, 0.1617]], "relaxed_in": "r²SCAN", "starting_structure": "a calculated one from the Alexandria database"}, "values": {"sites": null}, "ground_state": {"method": "r²SCAN", "program": "dft", "energy_above_hull_meV_per_atom": 42, "magnetic_order": "none"}, "notes_on_the_results": {"notes": ["The gradients are for atoms at rest. Vzz is the tensor's principal value of largest size, in 10²¹ V/m², and η its asymmetry. C_Q is the size of eQVzz/h, for ²⁷Al, which has spin 5/2 and Q = +146.6 mb (Stone, IAEA, INDC(NDS)-0833, 2021). A site's number counts its element's sites in the structure's order. None is given as a value, since a gradient at Al didn't settle.", "The gradient at Al1 didn't settle, since its Vzz of about −0.12 changes by 0.04 on a coarser mesh of k-points.", "At Al2, Vzz = −0.083 at 62° to its shortest bond (to Ni) and η = 0.01, so ²⁷Al has C_Q = 0.296 MHz and its highest NQR line at 0.089 MHz. A coarser mesh of k-points changes it by 25%.", "By Löwdin's projections, Al2's p orbital along the axis of Vzz holds 0.77 electrons, and the two across it 0.77 each on average. These counts move charge from anions to cations, so they compare only between sites with like neighbours, and to about 0.03 electron. In our tests an imbalance of under 0.2 electron followed the gradient poorly.", "Vzz at other sites: Ni +0.19 (with η = 0.81, so of unsure sign), Pd1 −0.79, Pd2 +0.30, Pd3 +0.42. Vzz at Ni and Pd is unsure, since it changes much with the k-points.", "At another element's site that isn't called unsure, a coarser mesh of k-points may change the gradient by up to a quarter, or by 0.04 × 10²¹ V/m² where it is small.", "The remaining notes are on the crystal's structure and ground state.", "The crystal's relaxation began in space group C2/m with 12 atoms in the primitive cell, and ended within 0.03 Å of the higher symmetry of space group Immm."]}, "run_times": {"this_property": ["r²SCAN single point with electric field gradients, 2 runs (12 atoms): 9 s (512 k-points) and 18 s (1,125 k-points) on 16 vCPUs (AMD EPYC).", "r²SCAN single point (12 atoms, 512 k-points): 15 s on 16 vCPUs (AMD EPYC).", "Together these used 11 vCPU-minutes."]}}